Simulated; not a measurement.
{"formula": "SrCuO2", "space_group": "P4/mmm", "property": "band gap and magnetic moments under pressure", "method": {"name": "r²SCAN, from cells of slightly less and more volume with the shape and atoms relaxed, at 0 K", "program": "dft", "known_error": "In our tests of r²SCAN on nine mostly stiff crystals without moments, the gap's dE/d ln V was on average 1.0 eV from the measured one and its dE/dP 7 meV per GPa, though a soft crystal's error per GPa can be many times that, and those tests say nothing of a magnet's slopes."}, "notes": ["The remaining notes are on the crystal's structure and ground state.", "r²SCAN can choose the wrong magnetic order, or give one to a crystal that really has none."], "caution": "Some of these results are doubtful; see the notes after them.", "structure": {"cell": {"a": 3.91, "c": 3.444}, "sites": [["Sr", "1a", 0, 0, 0], ["Cu", "1d", 0.5, 0.5, 0.5], ["O", "2e", 0, 0.5, 0.5]], "relaxed_in": "r²SCAN", "starting_structure": "a guess, made by putting other elements into another crystal's structure, and relaxing or resizing it with learned potentials"}, "values": {"gap_slope_with_pressure_meV_per_GPa": 0.3, "gap_slope_with_log_volume_eV": -0.04, "least_direct_gap_slope_with_log_volume_eV": -0.91, "log_moment_slope_with_log_volume": 0.17, "hydrostatic_bulk_modulus_GPa": 118}, "ground_state": {"method": "r²SCAN", "program": "dft", "energy_above_hull_meV_per_atom": 9, "band_gap_eV": 0.1, "magnetic_order": "antiferromagnetic"}, "notes_on_the_results": {"notes": ["With 1% less and more volume (steps of 0.01 in ln V), and the shape and atoms relaxed, in the same magnetic order, the pressure changes by +1.21 and −1.16 GPa, which is a bulk modulus of 118 GPa. Each 1% of volume changes a by 0.24% and c by 0.53%.", "The r²SCAN gap changes by 0 meV when squeezed and by −1 meV when stretched, so dE/d ln V is −0.04 eV and dE/dP is 0.3 meV per GPa.", "The least direct gap changes by +9 meV when squeezed and by −9 meV when stretched, so its dE/d ln V is −0.91 eV and its dE/dP is 7.7 meV per GPa.", "The integral of the spin density's size, which is 0.16 μB per atom, changes by −0.18% when squeezed and by +0.17% when stretched, so d ln m/d ln V is 0.17.", "A slope of under 1 eV in the volume is within the method's error, so even its sign is unsure.", "The remaining notes are on the crystal's structure and ground state.", "The crystal's relaxation began in space group C2/m with 8 atoms in the primitive cell, and ended within 0.03 Å of the higher symmetry of space group P4/mmm.", "The crystal lies 9 meV per atom above another structure of this formula, one from the Materials Project in space group Cmcm.", "Without a U, the gap in r²SCAN of a compound with moments on an open d shell can be several times too narrow."]}, "run_times": {"this_property": ["r²SCAN relaxation in a fixed cell, 5 runs (16 atoms, 192 k-points, spin-polarised, 1 step): 9 to 12 s each on 16 vCPUs (AMD EPYC), summing to 55 s.", "r²SCAN single point, 3 runs (8 atoms, 7×7×7 k-mesh, spin-polarised): 9 s each on 4 vCPUs (AMD EPYC), summing to 27 s.", "r²SCAN single point with band energies, 3 runs (8 atoms, 7×7×7 k-mesh, spin-polarised): from 8 s to 10 s (both of those: bands at 108 k-points) on 16 vCPUs (AMD EPYC), summing to 27 s.", "Together these used 24 vCPU-minutes."]}}